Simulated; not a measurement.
{"title": "Dissociative adsorption, on bare amorphous InGaZnO₄: AlMe₂(OiPr) monomer dissociates at its bond to Me", "sort": "dissociative adsorption", "process": "Steps of this sort occur in chemical vapour and atomic layer deposition. These molecules and this surface are one of many combinations that were calculated for comparison, and need not be a working process.", "equation": "AlMe₂(OiPr) → AlMe(OiPr)* + Me*", "notation": "A star marks what is bound to the surface. Me is methyl and OiPr is isopropoxo. AlMe₂(OiPr) arrives as a monomer. Such compounds can form dimers or chains, and the energies leave out what it takes to part those.", "surface": "bare amorphous InGaZnO₄", "molecules": ["AlMe₂(OiPr), isopropoxodimethylaluminium (DMAI)"], "series": [{"series": "on several surfaces: AlMe₂(OiPr) monomer dissociates at its bond to Me", "what_changes": "the surface", "here": "bare amorphous InGaZnO₄"}, {"series": "on bare amorphous InGaZnO₄: a precursor of Al dissociates at its bond to Me", "what_changes": "the rest of the precursor", "here": "AlMe₂(OiPr) monomer"}], "method": {"slab": "The slab was cut from a glass that the learned potential PET-MAD-S 1.6 quenched from the melt, and that r²SCAN+rVV10 relaxed to zero stress. Its lower part is held, and carries three split water molecules. That potential placed the water, and annealed the slab, and r²SCAN+rVV10 then chose among several forms. This is one patch of 1.2 nm² of one glass, whose sites differ from each other and from other patches'. For this record DFT relaxed all but the 49 held atoms of the slab's 93 (Ga₁₂In₁₂Zn₁₂H₆O₅₁), in a periodic cell of 10.83 by 10.76 Å at 88° (1.16 nm²) that is 30 Å high. Any DFT that went into making the slab beforehand, as for its lattice constants, was done in our DFT code, another plane-wave PAW code.", "dft": "Plane-wave PAW DFT in VASP 6.6.1, with a cutoff of 500 eV, the Γ point alone, Gaussian smearing of 0.01 eV and a dipole correction. Each gas is one molecule in a box, at the same cutoff. The PAW datasets are VASP's Al, C_GW_new, Ga_d, H_GW, In_d, O_GW_new and Zn_GW, whose projectors are applied in real space on slabs. Structures were converged on r²SCAN+rVV10's own forces, to 0.03 eV/Å unless a doubt says otherwise, by our optimiser, in which a learned potential only chooses the next point. Each energy is then a single point from a fresh start, with its total moment held at a whole number. Where a closed shell on a slab had orbitals that polarise easily, or a narrow gap, a start with opposed moments was tried too, and a triplet if that won, if the gap was narrow or, in r²SCAN+rVV10, if one atom had filled and empty levels close together. A molecule with a small gap was tried at other total moments. Other methods began from r²SCAN+rVV10's moments, and on a slab kept an open shell's total. The lowest state is given, and that search can miss a lower one. The values in HSE06-D3(BJ), rev-vdW-DF2 and RPBE are such single points on r²SCAN+rVV10's structures, and not those methods' own minima or saddles. RPBE has no dispersion term, so can put a state that dispersion binds, as it does a large adsorbed molecule, far too high. Short launches in RPBE start each run, seed its spins, and print the charges of r²SCAN+rVV10's orbitals, which they then hold still. Their energies and forces, of which VASP can warn, aren't used.", "search": "Paths were searched with the potential PET-MAD (PET-MAD-S 1.6, learned from r²SCAN without spin), with D3(BJ) added. From 16 choices of reacting atoms it relaxed 224 poses with the bonds half made, tried to climb from 32 of them to saddles, and drove the bonds from 20 other starts, and found 21 paths, repeats included. The choices were of these sorts: with the molecule's Al brought to an O atom bonded to two Ga, and its C to a Zn atom bonded to three O; with the molecule's Al brought to an O atom bonded to one Ga and one In, and its C to an In atom bonded to four O, across the bond between those; with the molecule's Al brought to an O atom bonded to one Ga and one In, and its C to a Ga atom bonded to four O; with the molecule's Al brought to an O atom bonded to two Ga, and its C to a Ga atom bonded to four O, across the bond between those; with the molecule's Al brought to an O atom bonded to two Ga and one Zn, and its C to a Zn atom bonded to three O, across the bond between those; with the molecule's Al brought to an O atom bonded to three Zn, and its C to a Zn atom bonded to three O, across the bond between those; with the molecule's Al brought to an O atom bonded to one Ga and one In, and its C to a Ga atom bonded to four O, across the bond between those; with the molecule's Al brought to an O atom bonded to one Ga, one In and one Zn, and its C to a Zn atom bonded to three O, across the bond between those. A second learned potential made 192 further searches for saddles and relaxed 200 poses of the adsorbed gas. 7 of the lowest paths were then tried in DFT. The record gives one that runs downhill from the gas if there is one, and otherwise the lowest, preferring those without side reactions. Each saddle has a negative curvature in DFT, and was followed down on both sides. A lower path, or another reaction altogether, may exist. Any barrier between the gas and the path's start wasn't searched for in DFT.", "zero_point_terms": "They are harmonic, from the vibrations of 17 atoms at and around the reacting bonds, with all the others held. Each is for r²SCAN+rVV10's own states, and needn't suit a method whose value is between others. None is given for a value whose free molecule isn't wholly among those atoms. DFT's are from central differences of 0.03 Å, which soften the turning of an X–H, so that a free H₂'s or HF's reads up to about 200i cm⁻¹. "}, "known_errors": ["This sort of step missed our check against measurements. Against 2 measured activation energies of water's and methanol's sticking on Si(001), with zero-point terms added, r²SCAN+rVV10 was off by 0.45 eV on average (123% of their mean size), and too low in each. On the same structures the error was 0.27 eV (74%) in HSE06-D3(BJ), 0.33 eV (92%) in rev-vdW-DF2, 0.15 eV (40%) in RPBE. An apparent activation energy of sticking is only a rough measure of the saddle's energy from the gas. No precursor was checked. These checks, and any counts of repeated searches, are from calculations in our DFT code, another code. On our DFT code's structures for 81 cases, VASP's barriers and energies differed from that code's by a mean 0.016 eV in r²SCAN+rVV10 (1.4% of their mean size), by 0.009 eV or less in HSE06-D3(BJ) and RPBE (under 1%), and by 0.031 eV in rev-vdW-DF2 (3%). In the 38 quickest of 64 cases that were repeated whole, r²SCAN+rVV10's values differed by a median 0.013 eV (1%). But three of those searches ended with another path or site, and had values up to fourfold, or 1.5 eV, apart.", "In 97 random steps of this kind, searched with one potential, a second search with twice the tries found a path more than 0.1 eV lower, or one with no barrier, in 16, where barriers averaged 0.9 eV. Three slower ones hadn't ended, and neither search can find a mechanism that wasn't among its routes.", "In our DFT code, a finer k-mesh moved barriers and reaction energies by under 0.01 eV on average (under 1%), and by 0.17 eV at most.", "Energies are electronic ones, extrapolated to no smearing, with no zero-point, thermal or entropy terms and no spin–orbit coupling. They hold for this slab and coverage, and the slab's size wasn't varied for this case."], "doubts": ["Some of these results are doubtful; see the notes after them."], "reacting_bonds": {"site_and_mechanism": "with the molecule's Al brought to an O atom bonded to two Ga, and its C to a Zn atom bonded to three O", "bonds_to_form": ["Al94–O66", "C99–Zn62"], "bonds_to_break": ["Al94–C99"]}, "outcome": "One saddle was found on the path.", "values": [{"quantity": "barrier", "definition": "The energy of the saddle less that of the adsorbed complex. The path itself starts 0.24 eV above the latter, and no barrier between those two was calculated.", "eV": {"r²SCAN+rVV10": 0.34, "HSE06-D3(BJ)": 0.42, "rev-vdW-DF2": 0.47, "RPBE": 0.93}, "agreement": "The slab's 3 methods with dispersion span 0.13 eV, or 38% of r²SCAN+rVV10's value.", "zero_point_term_to_add_eV": {"r²SCAN+rVV10": 0.01}}, {"quantity": "saddle's energy from the gas", "definition": "The energy of the saddle less that of the reactants apart. It's negative where the saddle lies below the gas's level.", "eV": {"r²SCAN+rVV10": -3.09, "HSE06-D3(BJ)": -2.99, "rev-vdW-DF2": -2.5, "RPBE": -0.74}, "agreement": "The slab's 3 methods with dispersion agree on the sign, and span 0.59 eV, or 19% of r²SCAN+rVV10's value. RPBE, without dispersion, has the same sign as r²SCAN+rVV10."}, {"quantity": "reverse barrier", "definition": "The energy of the saddle less that of the path's end.", "eV": {"r²SCAN+rVV10": 0.11, "HSE06-D3(BJ)": 0.12, "rev-vdW-DF2": 0.14, "RPBE": 0.19}, "agreement": "The slab's 3 methods with dispersion span 0.03 eV, or 27% of r²SCAN+rVV10's value.", "zero_point_term_to_add_eV": {"r²SCAN+rVV10": -0.02}}, {"quantity": "adsorption energy", "definition": "The energy of the adsorbed complex less that of the reactants apart. It's negative where the gas binds, before it reacts. Places near the reacting sites were searched, and DFT also began from the lowest pose of a separate search over the whole face.", "eV": {"r²SCAN+rVV10": -3.43, "HSE06-D3(BJ)": -3.41, "rev-vdW-DF2": -2.97, "RPBE": -1.67}, "agreement": "The slab's 3 methods with dispersion agree on the sign, and span 0.46 eV, or 13% of r²SCAN+rVV10's value. RPBE, without dispersion, has the same sign as r²SCAN+rVV10."}, {"quantity": "reaction energy", "definition": "The energy of the path's end less that of the reactants apart. It's negative where the step releases energy. The product is the minimum in which this path ends, and may not be the lowest.", "eV": {"r²SCAN+rVV10": -3.2, "HSE06-D3(BJ)": -3.1, "rev-vdW-DF2": -2.64, "RPBE": -0.93}, "agreement": "The slab's 3 methods with dispersion agree on the sign, and span 0.56 eV, or 18% of r²SCAN+rVV10's value. RPBE, without dispersion, has the same sign as r²SCAN+rVV10."}, {"quantity": "reaction energy to the lowest product found", "definition": "The same equation's energy, to the lowest product of a separate search over sites and conformers, which a learned potential proposed and DFT relaxed. No path to that product was calculated. This case's series take this value. Its route or site, before it relaxed: with the molecule's Al brought to an O atom bonded to one Ga and one In, and its C to an In atom bonded to four O, across the bond between those. In it In63 is bonded to O76, O68, C99 and O82; O82 is bonded to Al94, Ga84 and In63; Al94 is bonded to O82, O106, O74 and C95; C99 is bonded to H102, H100, H101 and In63.", "eV": {"r²SCAN+rVV10": -4.65, "HSE06-D3(BJ)": -4.56, "rev-vdW-DF2": -4.15, "RPBE": -2.51}, "agreement": "The slab's 3 methods with dispersion agree on the sign, and span 0.50 eV, or 11% of r²SCAN+rVV10's value. RPBE, without dispersion, has the same sign as r²SCAN+rVV10."}], "rate_constants": {"about": "log₁₀ of rates in s⁻¹ over one saddle at one site, by harmonic transition-state theory. Each takes its method's energies, and r²SCAN+rVV10's quantum vibrations of the atoms that the zero-point terms cover, with those under 50 cm⁻¹ raised to that. The spread is that of the methods with dispersion. It isn't the whole error, since tunnelling, other paths, anharmonic motion and the other atoms' entropy are left out. None is given where a barrier is too low for the theory, or from a molecule that the method binds by under 3kT. They haven't been checked against measurements, and aren't rates of growth or etching.", "tables": [{"of": "From the adsorbed complex over the saddle. The molecule can desorb instead, so this doesn't rank gases by how readily they react.", "rates": [{"celsius": 100, "log10_per_second": {"r²SCAN+rVV10": 7.2, "HSE06-D3(BJ)": 6.1, "rev-vdW-DF2": 5.4, "RPBE": -0.7}, "spread_in_decades": 1.8}, {"celsius": 200, "log10_per_second": {"r²SCAN+rVV10": 8.2, "HSE06-D3(BJ)": 7.3, "rev-vdW-DF2": 6.8, "RPBE": 1.9}, "spread_in_decades": 1.4}, {"celsius": 300, "log10_per_second": {"r²SCAN+rVV10": 8.9, "HSE06-D3(BJ)": 8.1, "rev-vdW-DF2": 7.7, "RPBE": 3.7}, "spread_in_decades": 1.2}, {"celsius": 400, "log10_per_second": {"r²SCAN+rVV10": 9.3, "HSE06-D3(BJ)": 8.7, "rev-vdW-DF2": 8.3, "RPBE": 4.9}, "spread_in_decades": 1.0}]}, {"of": "Backwards from the path's end over the saddle.", "rates": [{"celsius": 100, "log10_per_second": {"r²SCAN+rVV10": 11.2, "HSE06-D3(BJ)": 11.1, "rev-vdW-DF2": 10.7, "RPBE": 10.1}, "spread_in_decades": 0.5}, {"celsius": 200, "log10_per_second": {"r²SCAN+rVV10": 11.5, "HSE06-D3(BJ)": 11.4, "rev-vdW-DF2": 11.1, "RPBE": 10.6}, "spread_in_decades": 0.4}, {"celsius": 300, "log10_per_second": {"r²SCAN+rVV10": 11.7, "HSE06-D3(BJ)": 11.6, "rev-vdW-DF2": 11.4, "RPBE": 10.9}, "spread_in_decades": 0.3}, {"celsius": 400, "log10_per_second": {"r²SCAN+rVV10": 11.8, "HSE06-D3(BJ)": 11.7, "rev-vdW-DF2": 11.5, "RPBE": 11.2}, "spread_in_decades": 0.3}]}]}, "notes": ["In the potential, 2 of the 21 paths that were found reached the product with no saddle.", "HSE06-D3(BJ)'s exact exchange is on VASP's coarser grid (PRECFOCK = Fast). "], "states": {"about": "All of these are r²SCAN+rVV10's, unless a key names another method. An atom's number is its place in the cell, and a bonded neighbour is any atom within about 1.3 times the sum of the covalent radii, which at a saddle can be a mere contact. Energies count from the surface before the step, with any arriving gas far away. An imaginary wavenumber is from DFT's curvature along a direction that the optimiser's model gave, so its size is roughly a lower limit. A slab's gap and edges are those of the whole thin slab at its k-points, surface states and underside included, so they aren't the material's own. Where a molecule has no bound empty level, its LUMO is a state of its box. The dipole is the whole cell's, and is positive where its positive end is on top. Bader's charges are from VASP's smooth valence density, in basins that critic2 found, and in tests lay up to 0.23 e from those of our DFT code (about 6% of Si's, and 10% of H's). ", "in_order": [{"state": "the surface before the step", "is": "a minimum", "bonded_neighbours_Å": {"Zn62": "O74 1.87, O71 1.90, O80 1.94", "O66": "Ga81 1.82, Ga83 1.83"}, "bader_charges_e": {"Zn62": 1.25, "O66": -1.18}, "gap_eV": {"r²SCAN+rVV10": 1.92, "HSE06-D3(BJ)": 2.99}, "band_edges_from_the_vacuum_eV": {"r²SCAN+rVV10": {"highest_filled": -7.24, "lowest_empty": -5.32}, "HSE06-D3(BJ)": {"highest_filled": -8.03, "lowest_empty": -5.04}}, "dipole_e_Å": -1.21}, {"state": "the arriving gas", "is": "a molecule of AlC₅H₁₃O", "lengths_Å": {"Al94–C99": 1.95}, "bonded_neighbours_Å": {"Al94": "O106 1.70, C95 1.94, C99 1.95", "C99": "H100 1.09, H101 1.10, H102 1.10, Al94 1.95"}, "bader_charges_e": {"Al94": 2.29, "C99": -0.67}, "homo_lumo_gap_eV": {"r²SCAN+rVV10": 5.95, "HSE06-D3(BJ)": 6.39}}, {"state": "the adsorbed complex", "is": "a minimum off the path, the lowest that was found with the gas whole, which may lie at another site", "energy_eV": -3.43, "lengths_Å": {"Al94–C99": 1.96, "Al94–O66": 1.83, "O106–Zn62": 1.96}, "bonded_neighbours_Å": {"Zn62": "O74 1.91, O106 1.96, O71 1.98, O80 2.09", "O66": "Al94 1.83, Ga81 1.88, Ga83 1.90", "Al94": "O66 1.83, O106 1.86, C99 1.96, C95 1.96", "C99": "H101 1.10, H100 1.10, H102 1.10, Al94 1.96", "O106": "C104 1.46, Al94 1.86, Zn62 1.96"}, "bader_charges_e": {"Zn62": 1.31, "O66": -1.37, "Al94": 2.36, "C99": -0.6, "O106": -1.31, "sum over the atoms from the gas": 0.13}, "gap_eV": {"r²SCAN+rVV10": 1.36, "HSE06-D3(BJ)": 2.25}, "dipole_e_Å": -0.98, "other_bonds_since_the_reactants": "Zn62–O106 formed"}, {"state": "the path's start", "is": "a minimum", "energy_eV": -3.19, "lengths_Å": {"Al94–O66": 1.73, "C99–Zn62": 2.4, "Al94–C99": 2.05}, "other_bonds_since_the_reactants": "Ga83–O106 formed, and O66–Ga83 parted"}, {"state": "the saddle", "is": "a saddle", "energy_eV": -3.09, "lengths_Å": {"Al94–O66": 1.71, "C99–Zn62": 2.11, "Al94–C99": 2.19}, "angles_deg": {"C99–Al94–O66": 110, "Al94–C99–Zn62": 132}, "imaginary_wavenumber_per_cm": 395, "bonded_neighbours_Å": {"Zn62": "O74 1.90, O71 2.01, O80 2.08, C99 2.11", "O66": "Al94 1.71, Ga81 1.76", "Al94": "O66 1.71, O106 1.87, C95 1.94, C99 2.19", "C99": "H101 1.08, H102 1.09, H100 1.09, Zn62 2.11, Al94 2.19"}, "bader_charges_e": {"Zn62": 1.19, "O66": -1.43, "Al94": 2.37, "C99": -0.66, "sum over the atoms from the gas": 0.37}, "gap_eV": {"r²SCAN+rVV10": 1.86, "HSE06-D3(BJ)": 2.68}, "dipole_e_Å": -0.85, "other_bonds_since_the_reactants": "Ga83–O106 formed, and O66–Ga83 parted"}, {"state": "the path's end", "is": "a minimum", "energy_eV": -3.2, "lengths_Å": {"Al94–O66": 1.69, "C99–Zn62": 2.0, "Al94–C99": 2.56}, "bonded_neighbours_Å": {"Zn62": "O74 1.92, O71 2.02, O80 2.15, C99 2.00", "O66": "Al94 1.69, Ga81 1.78", "Al94": "O66 1.69, O106 1.81, C95 1.93", "C99": "H101 1.09, H102 1.10, H100 1.10, Zn62 2.00"}, "bader_charges_e": {"Zn62": 1.15, "O66": -1.44, "Al94": 2.37, "C99": -0.28, "sum over the atoms from the gas": 0.42}, "gap_eV": {"r²SCAN+rVV10": 1.98, "HSE06-D3(BJ)": 2.96}, "dipole_e_Å": -0.64, "other_bonds_since_the_reactants": "Ga83–O106 formed, and O66–Ga83 parted"}]}, "structures": {"about": "Positions in Å of the reacting groups and the atoms that hold them, with the vacuum along +z. The slab is periodic in its plane, so two bonded atoms may be printed a cell apart. The minima and saddles are r²SCAN+rVV10's.", "the path's start": "Zn62 9.15 0.12 15.73; O66 7.35 -3.64 17.70; O71 7.36 -0.07 14.97; O74 9.50 1.95 15.43; O80 10.41 -1.19 14.85; Ga81 8.27 -4.10 16.27; Ga83 6.55 -1.62 15.49; Al94 7.30 -2.11 18.49; C95 6.84 -2.17 20.38; H96 5.78 -2.41 20.53; H97 7.06 -1.26 20.94; H98 7.41 -2.98 20.84; C99 8.87 -0.94 17.86; H100 9.05 -1.48 16.92; H101 9.81 -0.88 18.42; H102 8.44 0.07 17.76; C103 5.45 0.43 18.94; C104 5.52 0.06 17.48; C105 4.15 0.07 16.83; O106 6.08 -1.29 17.29; H107 5.02 1.43 19.02; H108 6.44 0.45 19.41; H109 4.82 -0.27 19.50; H110 6.18 0.77 16.96; H111 4.23 -0.07 15.75; H112 3.52 -0.70 17.26; H113 3.72 1.06 16.98", "the saddle": "Zn62 9.19 0.14 15.90; O66 7.43 -3.68 17.75; O71 7.40 -0.03 14.98; O74 9.52 1.95 15.42; O80 10.42 -1.18 14.85; Ga81 8.27 -4.12 16.26; Ga83 6.57 -1.58 15.45; Al94 7.30 -2.15 18.49; C95 7.03 -2.10 20.41; H96 5.99 -2.32 20.68; H97 7.31 -1.17 20.90; H98 7.64 -2.90 20.84; C99 8.90 -0.84 17.75; H100 8.77 -1.65 17.03; H101 9.79 -0.89 18.37; H102 8.16 -0.07 17.94; C103 5.37 0.33 18.97; C104 5.52 0.02 17.50; C105 4.19 0.03 16.79; O106 6.12 -1.32 17.30; H107 4.90 1.31 19.06; H108 6.32 0.37 19.49; H109 4.73 -0.41 19.47; H110 6.20 0.75 17.03; H111 4.31 -0.09 15.70; H112 3.54 -0.76 17.17; H113 3.75 1.02 16.93", "the path's end": "Zn62 9.17 0.13 15.99; O66 7.43 -3.71 17.74; O71 7.44 -0.02 14.96; O74 9.52 1.93 15.41; O80 10.42 -1.19 14.85; Ga81 8.30 -4.12 16.24; Ga83 6.63 -1.57 15.42; Al94 7.14 -2.23 18.50; C95 6.91 -2.11 20.41; H96 5.86 -2.26 20.68; H97 7.23 -1.17 20.86; H98 7.48 -2.91 20.88; C99 9.09 -0.73 17.80; H100 8.97 -1.82 17.61; H101 9.96 -0.64 18.44; H102 8.25 -0.26 18.33; C103 5.43 0.42 18.92; C104 5.58 0.06 17.46; C105 4.25 0.04 16.76; O106 6.18 -1.29 17.28; H107 4.98 1.41 18.97; H108 6.39 0.47 19.44; H109 4.78 -0.28 19.44; H110 6.26 0.76 16.97; H111 4.37 -0.11 15.68; H112 3.60 -0.73 17.16; H113 3.80 1.03 16.86"}, "notes_on_the_results": {"doubts": ["Another proposed path, which might be lower, came to nothing in DFT. The path has a hump, at which no saddle was found."]}, "run_times": ["search for the step's paths with the learned potential PET-MAD and D3(BJ) (113 atoms): 4,739 s on 16 vCPUs (AMD EPYC).", "first guesses at the step's saddles with the learned potential PET-MAD and D3(BJ) (113 atoms): 467 s on 16 vCPUs (AMD EPYC).", "searches for saddles and their ends with a learned potential, and not DFT, 3 runs (113 atoms): 21 to 400 s each on one shared H100.", "turning groups about their bonds, with no energies: 2 s on 4 vCPUs (AMD EPYC).", "relaxations with a learned potential, and not DFT, 2 runs (113 atoms): 50 to 79 s each on one shared H100.", "checks of the proposed structures with the learned potential PET-MAD and D3(BJ), 2 runs (113 atoms): 18 to 107 s each on 8 vCPUs (Intel Xeon).", "r²SCAN+rVV10 relaxation in VASP, with the learned potential PET-MAD choosing the steps, 11 runs (93 to 113 atoms): 862 to 3,975 s each on 32 vCPUs (AMD EPYC, Intel Xeon).", "r²SCAN+rVV10 single point in VASP, after a rough start in RPBE, 13 runs (93 to 113 atoms): 692 to 1,328 s each on 32 vCPUs (AMD EPYC, Intel Xeon).", "r²SCAN+rVV10 relaxation of a molecule in VASP, with the learned potential PET-MAD choosing the steps (20 atoms): 2,907 s on 8 vCPUs (AMD EPYC).", "r²SCAN+rVV10 single point of a molecule in VASP, after a rough start in RPBE (20 atoms): 180 s on 8 vCPUs (AMD EPYC).", "r²SCAN+rVV10 search for saddles and their ends in VASP, with the learned potential PET-MAD choosing the steps (113 atoms): 37,035 s on 32 vCPUs (AMD EPYC).", "search for the lowest product with the learned potential PET-MAD and D3(BJ) (113 atoms): 362 s on 16 vCPUs (Intel Xeon).", "rev-vdW-DF2 single point in VASP, after a rough start in RPBE, 5 runs (93 to 113 atoms): 1,011 to 2,727 s each on 16 vCPUs (AMD EPYC, Intel Xeon).", "RPBE single point in VASP, after a rough start in RPBE, 5 runs (93 to 113 atoms): 434 to 1,157 s each on 16 vCPUs (AMD EPYC, Intel Xeon).", "HSE06-D3(BJ) single point in VASP, after a rough start in RPBE, 5 runs (93 to 113 atoms): 1,120 to 1,852 s each on 32 vCPUs (AMD EPYC, Intel Xeon).", "rev-vdW-DF2 single point of a molecule in VASP, after a rough start in RPBE (20 atoms): 233 s on 8 vCPUs (Intel Xeon).", "RPBE single point of a molecule in VASP, after a rough start in RPBE (20 atoms): 55 s on 8 vCPUs (Intel Xeon).", "HSE06-D3(BJ) single point of a molecule in VASP, after a rough start in RPBE (20 atoms): 199 s on 8 vCPUs (Intel Xeon).", "r²SCAN+rVV10 force constants by finite differences in VASP, 4 runs (93 to 113 atoms): 12,232 to 46,669 s each on 32 vCPUs (AMD EPYC).", "r²SCAN+rVV10 force constants by finite differences in VASP (20 atoms): 3,927 s on 8 vCPUs (AMD EPYC)."]}